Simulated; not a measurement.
{"formula": "Cu(C2SO4F3)2·4H2O", "space_group": "P-1", "property": "magnetic ground state among collinear orders", "method": {"name": "r²SCAN+U+rVV10 (U = 3 eV on Cu)", "program": "dft", "known_error": "It can choose the wrong order, or give one to a crystal that really has none, and on three antiferromagnets of divalent Cu in our tests, r²SCAN with a U made the strongest coupling 1.3 to 1.9 times the measured one. Its competing phases and elements may have used any of our builds. Put on one zero, their energies agreed within 0.13 meV per atom in nine of ten, but about one magnetic run in fifty ended in another state."}, "notes": ["The moments are spins alone, and a site's is that within a sphere whose radius is about 0.4 of its atom's shortest bond.", "A label such as O3 counts that element's sites, in the structure's order.", "In our tests on ten oxides and oxychlorides of divalent Cu, the gap in r²SCAN with a U missed measured ones by 0.4 eV on average, and was from 1.0 too narrow to 0.4 too wide."], "caution": "Some of these results are doubtful; see the notes after them.", "values": {"magnetic_order": "ferromagnetic", "kind_of_order_is_decided_in_this_method": false, "net_moment_μB_per_formula_unit": 1.0, "magnetisation_T": 0.034, "site_moments_μB": {"Cu": 0.75, "O3": 0.04}, "list_of_orders": [{"order": "spins opposed in none of the Cu–Cu pairs at 5.29 Å, all at 5.90 Å and none at 11.09 Å", "energy_meV_per_magnetic_atom": -0.1}, {"order": "spins opposed in none of the Cu–Cu pairs at 5.29 Å, all at 5.90 Å and all at 11.09 Å", "energy_meV_per_magnetic_atom": -0.1}, {"order": "spins opposed in all of the Cu–Cu pairs at 5.29 Å, none at 5.90 Å and all at 11.09 Å", "energy_meV_per_magnetic_atom": 0.0}, {"order": "spins opposed in all of the Cu–Cu pairs at 5.29 Å, none at 5.90 Å and none at 11.09 Å", "energy_meV_per_magnetic_atom": 0.0}, {"order": "parallel spins", "energy_meV_per_magnetic_atom": 0}]}, "structure": {"cell": {"a": 5.287, "b": 5.904, "c": 11.087, "alpha": 88.85, "beta": 84.55, "gamma": 88.14}, "sites": [["Cu", "1a", 0, 0, 0], ["H", "2i", 0.2196, 0.2445, 0.1706], ["H", "2i", 0.297, 0.0141, 0.231], ["H", "2i", 0.2776, 0.6708, 1.0036], ["H", "2i", 0.4232, 0.8411, 0.9063], ["C", "2i", 0.0639, 0.3796, 0.8376], ["C", "2i", 0.2101, 0.4528, 0.7161], ["S", "2i", 0.204, 0.2069, 0.6137], ["O", "2i", 0.0548, 0.8506, 0.3895], ["O", "2i", 0.1468, 0.5299, 0.1345], ["O", "2i", 0.1772, 0.2197, 0.8893], ["O", "2i", 0.2565, 0.7767, 0.9355], ["O", "2i", 0.2854, 0.0899, 0.1534], ["O", "2i", 0.3989, 0.0445, 0.6354], ["F", "2i", 0.0971, 0.6302, 0.6641], ["F", "2i", 0.288, 0.3335, 0.4917], ["F", "2i", 0.4536, 0.4961, 0.7256]], "relaxed_in": "r²SCAN+U+rVV10 (U = 3 eV on Cu)", "starting_structure": "a measured one from the Crystallography Open Database"}, "ground_state": {"method": "r²SCAN+U+rVV10", "program": "dft", "energy_above_hull_meV_per_atom": 184}, "notes_on_the_results": {"notes": ["By their coarse meshes of k-points, the list's energies can be several meV off.", "The lowest orders that were compared lie within 1 meV per magnetic atom of each other, so in this method the crystal would order only below about 10 K, if at all, unless other pairs of spins couple more strongly.", "Its volume ends 10% smaller and its cell's b ends 6% shorter than in the measured structure from which it began. The calculation leaves out thermal and zero-point expansion.", "The magnetic order is undecided, since the lowest states are too close to rank with confidence. One of them has opposed spins and no net moment, and the values are for another.", "No state is clearly lower than this one, of those found from nine collinear starts. The list's distances and energies, per Cu, are from rougher runs with fewer k-points, on the structure relaxed from parallel spins. With the full k-points, and relaxed only where that promised a gain, the best other state lies 0.1 meV per Cu lower. That is so slight that parallel spins are shown by convention. The gap depends on the order: in r²SCAN+U+rVV10 and on the same k-points, another state, with opposed spins and no net moment, has a gap that is 0.07 eV wider. The list leaves out further states, from 0.0 up.", "The electrons with a U may settle in several states, and this is the lowest that a search found in this cell."]}}